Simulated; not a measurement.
{"material": "amorphous Si₀.₆Nb₀.₄O₂.₂ on GaN", "family": "amorphous insulators on GaN and silicon carbide", "design": {"channel": "GaN", "host": "Si", "guest": "Nb", "share": 0.4, "nitrogen": 0}, "what": "band alignment of amorphous Si₀.₆Nb₀.₄O₂.₂ on GaN(0001)", "method": "The line-up is the mean of 10 stacks in r²SCAN, and the insulator's edges are the median of 6 vibrating cells in dielectric-dependent PBE0. All were quenched with the learned potential PET-MAD. The channel's edges are HSE06's, with spin–orbit coupling. The code is our DFT code, but for the channel's lattice and spin–orbit shift and the permittivity, which are VASP's. The interfaces are abrupt, with no interlayer. A stack has a gap if r²SCAN gives it over 0.3 eV at its one k-point. The others are averaged in, and the barriers are unsound if they are the majority. The optical permittivity is from r²SCAN in VASP.", "check_against_measurements": {"summary": "Barriers for holes were compared with 18 photoemission values from three groups, mostly of simple oxides on GaN. A change of insulator within one group's values was 0.63 eV off, against 1.03 eV for predicting no change, but among the metal oxides alone it was hardly better than predicting no change. Barriers for electrons failed the same check (1.6 eV off, no better than no change), and oxynitrides, the interface's own dipole and the other properties are unchecked.", "properties": {"barrier for holes": {"bar": "missed, with an error in a change of 0.63 eV, where 0.5 was allowed and predicting no change gives 1.03", "least_change_taken_as_resolved": "0.65 eV"}}, "failed": {"barrier for electrons": "an error in a change of 1.63 eV, against a bar of 0.50 and 1.60 for predicting no change"}}, "known_limit": "Against 12 measured cases on GaN and SiC, ten of this method's conduction edges were within about 0.8 eV, as often high as low. MgO's was about 3 eV too low, and that of an oxide of Al and Ti 1.5 eV too high. So a change in the barrier for electrons between insulators was no better than predicting none.", "caveats": ["By our own rule, a cell is partly crystallised if its cations' strongest Bragg peak is over half a perfect crystal's. Glassy ones have 0.15 to 0.4 of it, and some lie between.", "The hybrid's gaps of these glasses can miss those of real films by about 2 eV either way. Silica's is 9.9 eV against a measured 8.9 (Afanas'ev and Stesmans, 2000), and MgO's barriers on GaN are 2.3 eV for holes and 0.1 for electrons, against a measured 1.2 and 2.8 (Supardan and colleagues, 2019)."], "against_photoemission": "This very pair wasn't compared. In the check's SiO₂ on GaN, the barrier for holes is within 0.1 eV of the median of 2 series of measurements (whose values span 1.2 eV). This design may miss by another amount.", "percent_of_stacks_with_a_gap": 100.0, "channel_gap_ev": 3.154, "values": {"electron_barrier_ev": 1.656, "hole_barrier_ev": 1.855, "insulator_gap_ev": 6.666, "density_g_cm3": 2.787, "optical_permittivity": 2.722}, "standard_errors_of_sampling": {"electron_barrier_ev": 0.111, "hole_barrier_ev": 0.14, "insulator_gap_ev": 0.127, "density_g_cm3": 0.035, "optical_permittivity": 0.027}, "partly_crystallised_but_counted_with_the_rest": {"stacks": "0 of 10", "cells_of_the_glass": "0 of 6"}, "definitions": "The barrier for holes is the channel's valence edge less the insulator's, and that for electrons is the insulator's conduction edge less the channel's. By our own rule, the glass's valence edge passes over one filled level for every 20 anions, which in oxides usually puts it 0.2 to 0.7 eV under the highest, and with nitrogen can put it further. Its conduction edge passes over up to as many empty levels that are spread over fewer than ten atoms.", "run_times": ["r²SCAN and HSE06 on the channel's crystal in our DFT code (4 atoms): 11 s on 16 vCPUs (Intel Xeon).", "melt, quench and vibrations of the glass with PET-MAD, 6 runs (112 atoms): 2,250 to 2,415 s each on 4 vCPUs (AMD EPYC).", "r²SCAN relaxation of the glass in our DFT code, 6 runs (112 atoms): 151 to 645 s each on 16 vCPUs (AMD EPYC, Intel Xeon).", "levels of the glass in our DFT code, once with HSE06 and twice with dielectric-dependent PBE0, 6 runs (112 atoms): 336 to 1,456 s each on 16 vCPUs (AMD EPYC, Intel Xeon).", "melt and quench of the insulator on the channel with PET-MAD, 10 runs (289 atoms): 721 to 1,954 s each on 16 vCPUs (AMD EPYC, Intel Xeon).", "r²SCAN relaxation of the stack in our DFT code, 10 runs (379 atoms): 291 to 763 s each on 16 vCPUs (AMD EPYC, Intel Xeon)."]}